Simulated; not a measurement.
{"formula": "LaGaO3", "space_group": "R-3c", "property": "infrared spectrum", "method": {"name": "r²SCAN, from the harmonic vibrations at Γ and the Born charges", "program": "dft", "known_error": "In our tests of r²SCAN on 200 measured infrared and Raman lines of 41 crystals, half of the frequencies were within 1.6% and nine in ten within 7%, soft ones worst, but no intensity was compared with a measurement."}, "notes": ["By symmetry, the optical modes are A1g + 4Eg, seen in Raman spectra alone; 3A2u + 5Eu, seen in infrared spectra alone; and 2A1u + 3A2g, seen in neither.", "The lines are at their harmonic, transverse frequencies. Stability away from Γ wasn't calculated. Only some are described one by one, mostly the strongest. Intensities are areas, averaged over directions and for a mole of the formula as it's written. A relative one has the largest as 100, and is null where symmetry forbids the line. Brackets give the direction of the field that is absorbed. Only the main shares of the kinetic energy are given. A line with no motion named may still stretch bonds.", "The remaining notes are on the crystal's structure and ground state.", "The gap in r²SCAN is typically 20 to 30% too narrow, by our tests."], "structure": {"cell": {"a": 5.531, "c": 13.351}, "sites": [["La", "6a", 0, 0, 0.25], ["Ga", "6b", 0, 0, 0], ["O", "18e", 0.4389, 0, 0.25]], "relaxed_in": "r²SCAN", "starting_structure": "a calculated one from the Materials Project"}, "values": {"infrared_active_lines": 8, "strongest_line_cm-1": 312, "its_intensity_km_per_mol": 2037, "total_intensity_km_per_mol": 4425, "highest_polar_longitudinal_frequency_cm-1": 661, "lines": [{"frequency_cm-1": 37, "symmetry": "Eg", "relative_intensity": null, "raman_active": true, "kinetic_energy": "O 84%, La 16%"}, {"frequency_cm-1": 121, "symmetry": "A2u (∥ c)", "relative_intensity": 24, "raman_active": false, "kinetic_energy": "La 43%, O 40%, Ga 17%"}, {"frequency_cm-1": 160, "symmetry": "Eu (⊥ c)", "relative_intensity": 27, "raman_active": false, "kinetic_energy": "La 41%, O 31%, Ga 28%"}, {"frequency_cm-1": 239, "symmetry": "Eu (⊥ c)", "relative_intensity": 12, "raman_active": false, "kinetic_energy": "O 69%, Ga 28%"}, {"frequency_cm-1": 259, "symmetry": "A2u (∥ c)", "relative_intensity": 32, "raman_active": false, "kinetic_energy": "Ga 52%, O 45%"}, {"frequency_cm-1": 312, "symmetry": "Eu (⊥ c)", "relative_intensity": 100, "raman_active": false, "kinetic_energy": "O 74%, Ga 26%"}, {"frequency_cm-1": 559, "symmetry": "A2u (∥ c)", "relative_intensity": 9, "raman_active": false, "kinetic_energy": "O 96%", "motion": "stretches Ga–O"}, {"frequency_cm-1": 603, "symmetry": "Eu (⊥ c)", "relative_intensity": 11, "raman_active": false, "kinetic_energy": "O 97%", "motion": "stretches Ga–O"}, {"frequency_cm-1": 719, "symmetry": "A2g", "relative_intensity": null, "raman_active": false, "kinetic_energy": "O 100%", "motion": "stretches Ga–O"}], "all_absorbing_lines_cm-1": [121, 160, 239, 259, 292, 312, 559, 603], "their_relative_intensities": [24, 27, 12, 32, 2, 100, 9, 11]}, "ground_state": {"method": "r²SCAN", "program": "dft", "energy_above_hull_meV_per_atom": 0, "magnetic_order": "none"}, "notes_on_the_results": {"notes": ["The Born charges, as means over directions and each element's atoms, are 4.30 for La, 3.33 for Ga and −2.54 for O."]}, "run_times": {"this_property": ["r²SCAN DFPT Γ-point phonons, permittivity and Born charges with their ground state (10 atoms, 80 k-points, 96-point k-mesh for the field's response in a reduced basis): 2.2 min on 16 vCPUs (Intel Xeon)."]}}